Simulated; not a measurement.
{"series": "Knocking atoms off bare Si(100), with buckled dimers (p(2×2)), then modified (added H: 12 in the cell, or 10.2 per nm²), along the normal", "what_changes": "the kicked atoms", "about": "These values are gathered from the members' own records, and the series may have further members that aren't given here. A pair of members is compared in the methods that have both. The methods disagree on it if two put it in opposite orders, each by more than any stated margin, and it's otherwise too close to tell if one is within that margin. Signs are counted likewise. A percentage is null where the mean size is within the margin. Agreement between methods doesn't show that they're right.", "quantities": [{"quantity": "the least kick that takes it off, in eV", "methods_and_checks": ["Molecular dynamics in r²SCAN in VASP, on few k-points, with each threshold found to within 3%. Where surfaces are compared, each has one site, chosen for its few bonds to the host, and beside a foreign atom if any is. It needn't be the easiest site. A group's atoms all get the same velocity, and the threshold for a recoil of just one of them could be quite different. A sample was searched again in other functionals. Three thresholds in r²SCAN were checked against electron-beam damage. A threshold's largest part is the energy to free an atom, which was checked by 24 elements' cohesive energies, without zero-point or spin–orbit terms. In r²SCAN those are a mean of 0.36 eV (6%) off, and the differences between elements 0.51 eV (25%), of which 94% have the right sign. The three thresholds meet the marks that were set beforehand, but those differences miss theirs, of 20%, so a comparison between elemental solids is rough."], "members": [{"member": "H from atom 74, with 1 bond to Si", "r²SCAN": 3.6}, {"member": "SiH₂ from atom 64, with 2 bonds to Si", "r²SCAN": 6.41}]}, {"quantity": "the frozen removal energy, in eV", "methods_and_checks": ["In VASP, on few k-points. The energy to take the kicked atoms far away with every atom frozen, theirs and the slab's, as single points on the r²SCAN structure. The slab and the free atoms are each neutral, and each the lowest that a few starting spins led to. The other methods start from r²SCAN's electronic states, and only rVV10 has long-range dispersion. Nothing relaxes, so it's more than a desorption energy. It can't be measured."], "members": [{"member": "H from atom 74, with 1 bond to Si", "r²SCAN": 3.5, "r²SCAN+rVV10": 3.51, "PBEsol": 3.5, "RPBE": 3.34, "HSE06": 3.48}, {"member": "SiH₂ from atom 64, with 2 bonds to Si", "r²SCAN": 5.11, "r²SCAN+rVV10": 5.3, "PBEsol": 5.09, "RPBE": 4.39, "HSE06": 5.07}], "agreement": {"margin": 0.1, "all methods": {"on_each_member's_sign": {"agree": 2, "disagree": 0}, "on_each_pair's_order": {"agree": 1, "disagree": 0}}, "r²SCAN+rVV10 against r²SCAN": {"on_each_member's_sign": {"agree": 2, "disagree": 0}, "on_each_pair's_order": {"agree": 1, "disagree": 0}, "mean_difference": 0.1, "mean_absolute_difference_as_percent_of_the_mean_size": 2.3, "mean_absolute_difference_in_changes_between_members_as_percent_of_their_mean_size": 11.2}, "PBEsol against r²SCAN": {"on_each_member's_sign": {"agree": 2, "disagree": 0}, "on_each_pair's_order": {"agree": 1, "disagree": 0}, "mean_difference": -0.01, "mean_absolute_difference_as_percent_of_the_mean_size": 0.2, "mean_absolute_difference_in_changes_between_members_as_percent_of_their_mean_size": 1.2}, "RPBE against r²SCAN": {"on_each_member's_sign": {"agree": 2, "disagree": 0}, "on_each_pair's_order": {"agree": 1, "disagree": 0}, "mean_difference": -0.44, "mean_absolute_difference_as_percent_of_the_mean_size": 10.2, "mean_absolute_difference_in_changes_between_members_as_percent_of_their_mean_size": 34.8}, "HSE06 against r²SCAN": {"on_each_member's_sign": {"agree": 2, "disagree": 0}, "on_each_pair's_order": {"agree": 1, "disagree": 0}, "mean_difference": -0.03, "mean_absolute_difference_as_percent_of_the_mean_size": 0.7, "mean_absolute_difference_in_changes_between_members_as_percent_of_their_mean_size": 1.2}}}]}